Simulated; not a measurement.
{"formula": "CdSiAs2", "space_group": "I-42d", "property": "core-level binding energy in X-ray photoemission", "of": {"line": "As 3d5/2"}, "method": {"name": "HSE06 without the valence electrons' spin–orbit coupling, with a core electron taken out of one atom in a supercell of 64 atoms, and the valence electrons relaxed (ΔSCF)", "program": "dft", "known_error": "In our tests without moments, this calculation in HSE06 put 15 measured lines of elements past Ti too low by 0.4 to 2.8 eV, so only differences between one element's crystals should be set against measurements."}, "notes": ["The hole leaves the supercell charged. The DFT code adds 0.16 eV for its periodic images, with the electrons' permittivity of 11.3 to 11.4 that it gives in r²SCAN.", "Counted from the valence band's top, an energy tells as much of that top as of the atom's charge, and a spectrum that is counted from the Fermi level would lie higher.", "The energies are the calculation's own, with no measured line to set their scale. In the supercell, the DFT code's search for a lower state of the electrons was off. Satellites, vibrations and surfaces are left out."], "structure": {"cell": {"a": 5.918, "c": 10.937}, "sites": [["Cd", "4a", 0, 0, 0], ["Si", "4b", 0, 0, 0.5], ["As", "8d", 0.2905, 0.25, 0.125]], "relaxed_in": "r²SCAN", "starting_structure": "a calculated one from the Materials Project"}, "values": {"binding_energy_from_the_valence_band_top_eV": 40.03, "counted_from": "the valence band's top"}, "ground_state": {"method": "r²SCAN", "program": "dft", "energy_above_hull_meV_per_atom": 0, "magnetic_order": "none"}, "notes_on_the_results": {"notes": ["The same calculation in plain r²SCAN gives 41.12 eV. Part of that difference is the core's own, and alike in all of the element's crystals.", "The remaining notes are on the crystal's structure and ground state.", "At its size, the gap in r²SCAN is typically 20 to 40% too narrow, by our tests, and can be under half the real one."]}, "run_times": {"this_property": ["HSE06 single point (8 atoms, 72 k-points): 30 s on 16 vCPUs (AMD EPYC).", "r²SCAN DFPT permittivity and Born charges with their ground state (8 atoms, 200 k-points, further k-points of its own for the field's response): 34 s on 16 vCPUs (AMD EPYC).", "pydefect, image-charge correction: 2 s on 4 vCPUs (AMD EPYC).", "HSE06 ΔSCF core-level binding energy from a ground state and a spin-polarised core-hole run (64 atoms, 9 k-points): 66 min on 32 vCPUs (Intel Xeon).", "r²SCAN single point (8 atoms, 72 k-points): 6 s on 4 vCPUs (AMD EPYC).", "r²SCAN ΔSCF core-level binding energy from a ground state and a spin-polarised core-hole run (64 atoms, 9 k-points): 3.6 min on 16 vCPUs (Intel Xeon).", "Together these used 37 vCPU-hours."]}}